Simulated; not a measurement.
{"formula": "C10H4ClMnO4S", "space_group": "P-1", "property": "band gap", "method": {"name": "HSE06, without phonons or spin–orbit coupling, but for the values that name the coupling", "program": "dft", "known_error": ""}, "notes": ["Coordinates of k are in the reciprocal axes of the conventional cell."], "values": {"band_gap_eV": 3.18, "gap_type": "indirect", "valence_top_at": "zone-boundary point k = (0.5, 0.5, 0)", "conduction_bottom_at": "zone-boundary point k = (0, 0.5, 0.5)", "least_direct_gap_eV": 3.21, "least_direct_gap_at": "zone-boundary point k = (0, 0.5, 0.5)", "band_gap_with_spin_orbit_eV": 3.18}, "structure": {"cell": {"a": 8.109, "b": 8.724, "c": 9.301, "alpha": 67.77, "beta": 67.86, "gamma": 66.11}, "sites": [["Mn", "2i", 0.1289, 0.2689, 0.0346], ["H", "2i", 0.1662, 0.8494, 0.617], ["H", "2i", 0.2125, 0.5864, 0.3777], ["H", "2i", 0.4465, 0.9358, 0.463], ["H", "2i", 0.4933, 0.6758, 0.2254], ["C", "2i", 0.056, 0.7636, 0.0094], ["C", "2i", 0.1402, 0.0806, 0.2033], ["C", "2i", 0.3014, 0.324, 0.0752], ["C", "2i", 0.3006, 0.7532, 0.6232], ["C", "2i", 0.3068, 0.1312, 0.913], ["C", "2i", 0.3134, 0.582, 0.7148], ["C", "2i", 0.3492, 0.4914, 0.3773], ["C", "2i", 0.3661, 0.3188, 0.4614], ["C", "2i", 0.4596, 0.8032, 0.5348], ["C", "2i", 0.4903, 0.4595, 0.7101], ["O", "2i", 0.157, 0.9538, 0.3052], ["O", "2i", 0.167, 0.7877, 0.0382], ["O", "2i", 0.4074, 0.3587, 0.0998], ["O", "2i", 0.4216, 0.0349, 0.843], ["S", "2i", 0.1018, 0.5266, 0.8143], ["Cl", "2i", 0.1675, 0.2507, 0.5584]], "relaxed_in": "r²SCAN+rVV10", "starting_structure": "a measured one from the Crystallography Open Database"}, "ground_state": {"method": "r²SCAN+rVV10", "program": "dft", "energy_above_hull_meV_per_atom": 340, "band_gap_eV": 2.27, "magnetic_order": "none"}, "notes_on_the_results": {"notes": ["Spin–orbit coupling doesn't change the gap in r²SCAN on this structure, and so is taken not to change HSE06's."]}, "run_times": {"this_property": ["HSE06 single point with band energies (42 atoms, 3×3×3 k-mesh, bands at 7 k-points): 38 s on 32 vCPUs (Intel Xeon).", "r²SCAN single point, 2 runs (42 atoms): 9 s (3×3×3 k-mesh) and 12 s (80 k-points) on 16 vCPUs.", "r²SCAN single point with band energies, 2 runs (42 atoms, 3×3×3 k-mesh): 26 s (bands at 97 k-points) and 43 s (bands at 55 k-points) on 16 vCPUs.", "r²SCAN+SOC single point with band energies (42 atoms, 3×3×3 k-mesh, with a search for the band edges over many further k-points): 28 s on 16 vCPUs (AMD EPYC).", "Together these used 52 vCPU-minutes.", "Of these, the runs added for a study of the band edges with spin–orbit coupling (methods run: r²SCAN, r²SCAN+SOC) used 31 vCPU-minutes.", "A calculation may also rest on runs that weren't added for it."]}}